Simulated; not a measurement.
{"formula": "SrLaAgSe3", "space_group": "Cmcm", "property": "band gap under pressure", "method": {"name": "r²SCAN+rVV10, from cells of slightly less and more volume with the shape and atoms relaxed, at 0 K", "program": "dft", "known_error": "In our tests of r²SCAN on nine mostly stiff crystals without moments, the gap's dE/d ln V was on average 1.0 eV from the measured one and its dE/dP 7 meV per GPa, though a soft crystal's error per GPa can be many times that."}, "notes": ["The remaining notes are on the crystal's structure and ground state.", "r²SCAN+rVV10 puts Cu's and Ag's filled d levels too high, so such a compound's gap is typically 0.6 to 1.1 eV too narrow, and can close."], "caution": "Some of these results are doubtful; see the notes after them.", "values": {"gap_slope_with_pressure_meV_per_GPa": -22.5, "gap_slope_with_log_volume_eV": 1.04, "least_direct_gap_slope_with_log_volume_eV": 0.32, "hydrostatic_bulk_modulus_GPa": 46.1}, "structure": {"cell": {"a": 4.274, "b": 13.797, "c": 11.077}, "sites": [["Ag", "4c", 0, 0.4755, 0.25], ["Sr", "4c", 0, 0.7544, 0.25], ["La", "4a", 0, 0, 0], ["Se", "4c", 0, 0.0913, 0.25], ["Se", "8f", 0, 0.355, 0.067]], "relaxed_in": "r²SCAN+rVV10", "starting_structure": "a calculated one from the Alexandria database"}, "ground_state": {"method": "r²SCAN+rVV10", "program": "dft", "energy_above_hull_meV_per_atom": 19, "band_gap_eV": 1.92, "magnetic_order": "none"}, "notes_on_the_results": {"notes": ["With 2% less and more volume (steps of 0.02 in ln V), and the shape and atoms relaxed, the pressure changes by +0.97 and −0.88 GPa, which is a bulk modulus of 46.1 GPa. Each 1% of volume changes a by 0.24%, b by 0.39% and c by 0.37%.", "The r²SCAN+rVV10 gap changes by −22 meV when squeezed and by +20 meV when stretched, so dE/d ln V is 1.04 eV and dE/dP is −22.5 meV per GPa.", "The least direct gap changes by −7 meV when squeezed and by +6 meV when stretched, so its dE/d ln V is 0.32 eV and its dE/dP is −7.0 meV per GPa.", "In this method a strain lowers the structure's energy, so it is mechanically unstable, and these results are for it with its symmetry kept.", "A slope of under 1 eV in the volume is within the method's error, so even its sign is unsure."]}, "run_times": {"this_property": ["r²SCAN+rVV10 relaxation in a fixed cell, 6 runs (12 atoms, 144 k-points): from 9 s (1 step) to 23 s (4 steps) on 16 vCPUs (AMD EPYC), summing to 1.9 min.", "r²SCAN+rVV10 single point with band energies, 3 runs (12 atoms, bands at 55 k-points): from 7 s (48 k-points) to 12 s (40 k-points) on 16 vCPUs (AMD EPYC), summing to 30 s.", "Together these used 38 vCPU-minutes."]}}